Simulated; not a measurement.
{"formula": "Cu3Al", "space_group": "Fm-3m", "property": "core-level shift in X-ray photoemission", "of": {"line": "Cu 2p", "reference": "copper, in space group 225"}, "method": {"name": "r²SCAN without spin–orbit coupling, with a core electron lifted to the Fermi level on one atom in a supercell of 32 atoms, and the valence electrons relaxed (ΔSCF). Our own script subtracts the reference crystal's result", "program": "VASP 6.6.1", "known_error": "In our tests on 43 lines of metals it missed the measured shifts by 0.3 eV on average, and Pd's and Pt's in intermetallics were about 0.6 too high."}, "notes": ["The sites of Cu are numbered as the structure lists them, and a value without a site is the mean over its atoms.", "A positive shift is a higher binding energy than the reference's. The initial-state part is from the level's depth in the ground state, and the screening part is positive where the hole is screened less well than in the reference. Satellites, vibrations and surfaces are left out.", "The level's depth is from the crystal's own cell, and the screening part from two runs of the supercell with the same settings, with the hole and without. There the hole's atom is a species of its own, and the others may have softer PAW files.", "The reference was calculated at its measured structure.", "The remaining notes are on the crystal's structure and ground state.", "A real form can lie above another if it is made at high pressure or temperature. DFT can also misrank two forms, as r²SCAN puts rutile above anatase, and hcp Co above bcc."], "values": {"binding_energy_from_the_fermi_level_eV": 933.39, "binding_energy_shift_eV": 0.69, "initial_state_part_eV": 0.58, "screening_part_eV": 0.11, "binding_energy_from_the_fermi_level_by_site_eV": {"Cu1": 933.1, "Cu2": 933.54}, "binding_energy_shift_by_site_eV": {"Cu1": 0.4, "Cu2": 0.84}, "initial_state_part_by_site_eV": {"Cu1": 0.33, "Cu2": 0.71}, "screening_part_by_site_eV": {"Cu1": 0.07, "Cu2": 0.12}, "counted_from": "the Fermi level", "reference_counted_from": "the Fermi level"}, "structure": {"cell": {"a": 5.781}, "sites": [["Cu", "4a", 0, 0, 0], ["Cu", "8c", 0.25, 0.25, 0.25], ["Al", "4b", 0.5, 0.5, 0.5]], "relaxed_in": "r²SCAN", "starting_structure": "a calculated one from the Materials Project"}, "ground_state": {"method": "r²SCAN", "program": "our DFT code", "energy_above_hull_meV_per_atom": 17, "magnetic_order": "none"}, "notes_on_the_results": {"notes": ["The remaining notes are on the crystal's structure and ground state.", "The crystal lies 17 meV per atom above another structure of this formula, one from the Materials Project in space group Pmmn."]}, "run_times": {"this_property": ["VASP, r²SCAN ground state with its core levels, 2 runs: 18 s (1 atom, 26×26×26 k-mesh) and 29 s (4 atoms, 16×16×16 k-mesh) on 16 vCPUs (AMD EPYC).", "VASP, r²SCAN ΔSCF core-level binding energy from a ground state and a core-hole run, 3 runs (4×4×4 k-mesh): from 3.1 min (32 atoms) to 3.9 min (27 atoms) on 16 vCPUs, summing to 10 min.", "Together these used 3.0 vCPU-hours.", "Its runs, timed or not, include those on its reference."]}}